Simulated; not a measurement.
{"formula": "RuPdZnGa", "space_group": "Pmmm", "property": "electric field gradients and quadrupole couplings", "method": {"name": "r²SCAN", "program": "our DFT code", "known_error": "In our tests on 74 crystals, 83 quadrupole couplings of various elements lay typically 10% from the measured ones, and within 25% four times in five, though small ones can be far off."}, "notes": ["The gradients are for atoms at rest. Vzz is the tensor's principal value of largest size. A coupling is the size of eQVzz/h, for the isotope's tabulated quadrupole moment Q (Stone, IAEA, INDC(NDS)-0833, 2021).", "The gradient at Pd is what is left of large parts that cancel. In our repeats of gradients over 0.3 × 10²¹ V/m² that passed our other checks, our DFT code's and VASP's sizes differed by over a quarter at 3 of 36 sites of Pd and 12 of 55 of Pt."], "caution": "Some of these results are doubtful; see the notes after them.", "values": {"sites": {"Ru": {"Vzz_1e21_V_per_m2": 2.75, "asymmetry": 0.98, "isotope": "101Ru", "quadrupole_coupling_size_MHz": 30.6, "highest_NQR_line_MHz": 8.13}, "Pd": {"Vzz_1e21_V_per_m2": 5.05, "asymmetry": 0.81, "isotope": "105Pd", "quadrupole_coupling_size_MHz": 80.6, "highest_NQR_line_MHz": 22.0}, "Zn": {"Vzz_1e21_V_per_m2": 3.26, "asymmetry": 0.01, "isotope": "67Zn", "quadrupole_coupling_size_MHz": 9.6, "highest_NQR_line_MHz": 2.88}, "Ga": {"Vzz_1e21_V_per_m2": 5.53, "asymmetry": 0.97, "isotope": "69Ga", "quadrupole_coupling_size_MHz": 22.9, "highest_NQR_line_MHz": 13.1}}}, "structure": {"cell": {"a": 3.113, "b": 4.138, "c": 4.252}, "sites": [["Ru", "1a", 0, 0, 0], ["Pd", "1g", 0, 0.5, 0.5], ["Zn", "1d", 0.5, 0, 0.5], ["Ga", "1f", 0.5, 0.5, 0]], "relaxed_in": "r²SCAN", "starting_structure": "a calculated one from the Alexandria database"}, "ground_state": {"method": "r²SCAN", "program": "our DFT code", "energy_above_hull_meV_per_atom": 19, "magnetic_order": "none"}, "notes_on_the_results": {"notes": ["By Löwdin's projections, Ga's p orbital along the axis of Vzz holds 0.80 electrons, and the two across it 0.81 each on average. These counts move charge from anions to cations, so they compare only between sites with like neighbours, and to about 0.03 electron. In our tests an imbalance of under 0.2 electron followed the gradient poorly.", "At Ru, Pd and Zn, a coarser mesh of k-points may change the gradient by up to a quarter, or by 0.04 × 10²¹ V/m² where it is small.", "Where the asymmetry is near 1, Vzz's sign and axis say little."]}, "run_times": {"this_property": ["Our DFT code, r²SCAN single point with electric field gradients, 2 runs (4 atoms): 12 s (6,916 k-points) and 29 s (18,050 k-points) on 16 vCPUs (AMD EPYC).", "Our DFT code, r²SCAN single point (4 atoms, 3,630 k-points): 38 s on 4 vCPUs (Intel Xeon).", "Together these used 13 vCPU-minutes."]}}